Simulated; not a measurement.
{"formula": "Sr3Al3Ge2SbO14", "space_group": "P321", "property": "point defect", "of": {"defect": "F on O's site", "site": ["O", "2d", "1/3", "2/3", 0.8167]}, "method": {"name": "HSE06 supercell at one k-point, with the atoms held where r²SCAN left them after a search in PBEsol, and corrected for its size", "program": "VASP 6.6.1, with our DFT code for the band gap and the permittivities, and pydefect 0.10.1 for the correction"}, "notes": ["VASP then ran HSE06 on three of the defect's structures and on the perfect cell, with the atoms held. Those are the states that were stable in r²SCAN or might become so, and the hybrid hasn't tested any other charge. The valence-band top is the perfect cell's highest level, moved by r²SCAN's step from its k-point to the true top, and the gap of 5.5 eV is HSE06's by our DFT code. These values leave out spin–orbit coupling, which hardly changes the ground state's gap.", "Only the nearest neighbours are listed, so longer bonds may be left out.", "The remaining notes are on the crystal's structure and ground state.", "The gap in r²SCAN is typically 20 to 30% too narrow, by our tests."], "caution": "Some of these results are doubtful; see the notes after them.", "values": {"host_band_gap_eV": 5.47, "stable_charges": [1, -1], "transition_levels": [{"charges": "+1/-1", "above_valence_band_eV": 4.03, "below_conduction_band_eV": 1.44}]}, "structure": {"cell": {"a": 8.311, "c": 5.051}, "sites": [["Sr", "3e", 0.4259, 0, 0], ["Al", "3f", 0.7512, 0, 0.5], ["Ge", "2d", "1/3", "2/3", 0.4771], ["Sb", "1a", 0, 0, 0], ["O", "2d", "1/3", "2/3", 0.8167], ["O", "6g", 0.0968, 0.2195, 0.7633], ["O", "6g", 0.1586, 0.6998, 0.334]], "relaxed_in": "r²SCAN", "starting_structure": "a calculated one from the Materials Cloud three-dimensional crystals database, as copied in the data set Massive Atomic Diversity"}, "ground_state": {"method": "r²SCAN", "program": "our DFT code", "energy_above_hull_meV_per_atom": 0, "magnetic_order": "none"}, "notes_on_the_results": {"notes": ["Charges from +1 to −1 were calculated, in a supercell of 69 atoms whose images lie 9.7 Å apart. There, at one mean-value k-point, away from Γ, VASP relaxed 13 defect structures with PBEsol, and then, with r²SCAN, the best at each charge that the defect held. A relaxation stops, often at its first step in the second functional, once it is predicted to gain under 4 meV more in the first or 8 meV in the second, and that gain is counted. One that runs out of steps may have up to 50 meV left. The size correction (after Kumagai and Oba) uses a static permittivity of 9.5 to 12.5 by axis. Of three sites it is on the one that is lowest at a charge of +1, by 0.04 and 0.37 eV in PBEsol. Its other charges were started only there, and on another site its levels may differ.", "As the Fermi level rises through the gap, the defect's charge goes from +1 to −1. (+1/−1) lies 4.03 eV above the valence-band top and 1.44 eV below the conduction-band bottom. It takes more than one electron at once (negative U), and there the charge 0 lies 0.49 eV higher.", "Counting from the valence-band top, the study from r²SCAN's energies, in the same gap, has (+1/−1) at 3.94 eV.", "At a charge of +1, it has 1 Ge at 1.83 Å, where O had 1 Ge at 1.72 Å. At a charge of −1, it has 1 Ge at 2.18 Å, 3 O at 2.49 Å and 3 Sr at 2.55 Å, where O had 1 Ge at 1.72 Å and 3 Sr at 2.64 Å (of which 1 Ge is now 2.85 Å away), and lies 1.2 Å off the site, and 3 O atoms have moved 0.7 Å off their sites.", "HSE06 often makes so wide a gap too narrow, by a few tenths of an eV or, in the widest, by over 2 eV, so levels may lie further from one edge or both than is given, and one just inside the true gap may be missed."], "on_the_method": {"known_error": "Twenty donors' levels were 0.13 eV from measured ones on average, but the eight deeper than 0.1 eV were 0.3 off and the worst 1.2."}}, "run_times": {"this_property": ["Our DFT code, r²SCAN single point (23 atoms, 36 k-points): 21 s on 4 vCPUs (Intel Xeon Platinum 8259CL).", "Our DFT code, HSE06 single point with band energies (23 atoms, 36 k-points, bands at 2 k-points): 74 s on 16 vCPUs (AMD EPYC).", "Our DFT code, r²SCAN single point with band energies (23 atoms, 72 k-points, bands at 4 k-points): 18 s on 4 vCPUs (AMD EPYC).", "Our DFT code, r²SCAN DFPT Γ-point phonons, permittivity and Born charges with their ground state (23 atoms, 36 k-points, further k-points of its own for the field's response): 71 s on 16 vCPUs (AMD EPYC).", "pydefect, finite-size charge corrections, 14 runs: 2 to 3 s each on 4 vCPUs (AMD EPYC), summing to 39 s.", "Its runs, timed or not, include those on the perfect crystal, and the semilocal search for the defect's structures."]}}